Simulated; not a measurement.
{"formula": "CrTa2O5N", "space_group": "Pmn2_1", "property": "electric field gradients and quadrupole couplings", "method": {"name": "r²SCAN+U (U = 1 eV on Cr)", "program": "dft", "known_error": "In our tests on 74 crystals, none a known magnet or with a U, 83 quadrupole couplings lay typically 10% from the measured ones, but small ones can be far off, and in four salts with nearly degenerate d orbitals Fe's Mössbauer splittings were mostly 1.6 to 3 times too large."}, "notes": ["The gradients are for atoms at rest. Vzz is the tensor's principal value of largest size. A coupling is the size of eQVzz/h, for the isotope's tabulated quadrupole moment Q (Stone, IAEA, INDC(NDS)-0833, 2021). A site's number counts its element's sites in the structure's order.", "Spin–orbit coupling is left out, which can move the gradients at and beside Ta. In our tests it moved some heavy elements' by next to nothing, and Bi's in Bi₂Se₃ by over half.", "The gradients are those of the magnetic state, whose order, uneven filling of the orbitals or slight distortion can give a site a gradient or an asymmetry that the structure's symmetry forbids. Where it makes a site's atoms differ, the largest is given. An NQR line leaves out the hyperfine field of that order, which would split it.", "The remaining notes are on the crystal's structure and ground state.", "In our tests on oxides, the gap in r²SCAN with a U missed measured ones by 0.5 eV on average, and was about as often too wide as too narrow.", "r²SCAN+U can choose the wrong magnetic order, or give one to a crystal that really has none."], "caution": "Some of these results are doubtful; see the notes after them.", "values": {"sites": {"Cr": {"Vzz_1e21_V_per_m2": -2.23, "asymmetry": 0.27, "isotope": "53Cr", "quadrupole_coupling_size_MHz": 8.09, "highest_NQR_line_MHz": 4.09}, "Ta": {"Vzz_1e21_V_per_m2": -17.9, "asymmetry": 0.28, "isotope": "181Ta", "quadrupole_coupling_size_MHz": 1374, "highest_NQR_line_MHz": 292}, "O1": {"Vzz_1e21_V_per_m2": -3.6, "asymmetry": 0.79, "isotope": "17O", "quadrupole_coupling_size_MHz": 2.23, "highest_NQR_line_MHz": 0.609}, "O2": {"Vzz_1e21_V_per_m2": -3.87, "asymmetry": 0.81, "isotope": "17O", "quadrupole_coupling_size_MHz": 2.39, "highest_NQR_line_MHz": 0.653}, "O3": {"Vzz_1e21_V_per_m2": 3.77, "asymmetry": 0.93, "isotope": "17O", "quadrupole_coupling_size_MHz": 2.34, "highest_NQR_line_MHz": 0.625}, "N": {"Vzz_1e21_V_per_m2": -2.82, "asymmetry": 0.18, "Vzz_axis": "along a", "isotope": "14N", "quadrupole_coupling_size_MHz": 1.39, "highest_NQR_line_MHz": 1.11}}}, "structure": {"cell": {"a": 9.17, "b": 4.692, "c": 4.696}, "sites": [["Cr", "2a", 0, 0.2483, 0], ["Ta", "4b", 0.1621, 0.7438, 0.4799], ["O", "2a", 0, 0.943, 0.694], ["O", "4b", 0.1678, 0.0529, 0.1956], ["O", "4b", 0.1686, 0.4458, 0.8037], ["N", "2a", 0, 0.5497, 0.3017]], "relaxed_in": "r²SCAN+U (U = 1 eV on Cr)", "starting_structure": "a calculated one from the Alexandria database"}, "ground_state": {"method": "r²SCAN+U", "program": "dft", "energy_above_hull_meV_per_atom": 41, "magnetic_order": "antiferromagnetic"}, "notes_on_the_results": {"notes": ["By Löwdin's projections, N's p orbital along the axis of Vzz holds 1.47 electrons, and the two across it 1.36 each on average. These counts move charge from anions to cations, so they compare only between sites with like neighbours, and to about 0.03 electron. In our tests an imbalance of under 0.2 electron followed the gradient poorly.", "Where the asymmetry is near 1, Vzz's sign and axis say little."]}, "run_times": {"this_property": ["r²SCAN+U single point with electric field gradients (36 atoms, 96 k-points, spin-polarised): 1.9 min on 16 vCPUs (AMD EPYC).", "r²SCAN+U single point (36 atoms, 96 k-points, spin-polarised): 2.0 min on 16 vCPUs (AMD EPYC).", "Together these used 62 vCPU-minutes."]}}